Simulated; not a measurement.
{"formula": "ZrTiSb", "space_group": "I4/mmm", "property": "Mössbauer parameters", "of": {"nucleus": "121Sb"}, "method": {"name": "r²SCAN", "program": "dft", "known_error": "In our tests its isomer shifts missed 16 measured ones by 0.5 mm/s on average, and its quadrupole couplings missed 83 measured ones of various elements, three of them Sb's, by 10% in the median."}, "notes": ["The parameters are for atoms at rest. Velocities are for the γ ray of 37.13 keV. The coupling is eQVzz, for the ground level's tabulated quadrupole moment Q of −543 mb (Stone, IAEA, INDC(NDS)-0833, 2021).", "The hyperfine field rests on the calculated magnetic order, leaves out its orbital and dipolar parts, and isn't given as a value. At Sb in Pd₂MnSb it was 15% too large (Phys. Rev. C 13, OSTI 7362589).", "The isomer shift is against InSb, from the density at the nucleus by a straight line that is fitted to the measured shifts of 16 sites. In our tests that line put InSb itself at +0.47 mm/s, and not at zero. How well it ranks similar crystals hasn't been tested.", "Spin–orbit coupling is left out, which can move the gradients at and beside Sb. In our tests it moved some heavy elements' by next to nothing, and Bi's in Bi₂Se₃ by over half.", "The gradients are those of the magnetic state, whose order, uneven filling of the orbitals or slight distortion can give a site a gradient or an asymmetry that the structure's symmetry forbids.", "A range runs over a site's atoms, which the magnetic state makes differ."], "caution": "The crystal's structure or ground state is in some doubt; see the notes after the results.", "structure": {"cell": {"a": 4.001, "c": 15.495}, "sites": [["Zr", "4e", 0, 0, 0.1775], ["Ti", "4c", 0, 0.5, 0], ["Sb", "4e", 0, 0, 0.3688]], "relaxed_in": "r²SCAN", "starting_structure": "a calculated one from the Open Quantum Materials Database"}, "values": {"sites": {"Sb": {"isomer_shift_mm_per_s": 2.46, "quadrupole_coupling_mm_per_s": -0.53, "Vzz_1e21_V_per_m2": 1.21, "asymmetry": {"from": 0.28, "to": 0.3}, "Vzz_axis": "along c (towards a neighbouring Zr)", "contact_hyperfine_field_T": null}}}, "ground_state": {"method": "r²SCAN", "program": "dft", "energy_above_hull_meV_per_atom": 0, "magnetic_order": "antiferromagnetic"}, "notes_on_the_results": {"notes": ["At Sb the calculation gives a contact hyperfine field of size 1.4 T.", "By Löwdin's projections, Sb's valence shell holds 1.47 s and 3.82 p electrons, of which the p orbital along the axis of Vzz holds 1.29 electrons, and the two across it 1.27 each on average. These counts move charge from anions to cations, so they compare only between sites with like neighbours, and to about 0.03 electron. In our tests an imbalance of under 0.2 electron followed the gradient poorly. In a few test crystals an s electron was worth about −19 mm/s of shift, and a p electron +1.", "The remaining notes are on the crystal's structure and ground state.", "Only some starts reach its moments, and DFT often gives such a metal moments that the real one lacks, so this one's may not be real.", "In its magnetic order, a distortion strains the crystal by up to 0.5% and shifts atoms by up to 0.02 Å, which is averaged out in the structure that is given."]}, "run_times": {"this_property": ["r²SCAN single point with electric field gradients, 2 runs (12 atoms, spin-polarised): 73 s (392 k-points) and 2.3 min (768 k-points) on 16 vCPUs (AMD EPYC).", "r²SCAN single point (12 atoms, 400 k-points, spin-polarised): 86 s on 16 vCPUs (AMD EPYC).", "Together these used 79 vCPU-minutes."]}}